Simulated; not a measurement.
{"formula": "Fr2LiPuBr6", "space_group": "Fm-3m", "property": "orbital make-up of the electronic states", "method": {"name": "r²SCAN+U (U = 1 eV on Pu), with Löwdin's projections of the states", "program": "dft", "known_error": "We haven't tested it with a U on an f shell, and without a U another choice of orbitals often changes a share by 10 to 60% of itself, and typically moves a centre by 0.1 eV, or by 0.3 for an early metal's d and 0.7 for a metal's p."}, "notes": ["The DFT code projects the states on free atoms' orbitals, made orthogonal by Löwdin's method, and our own script averages over energy, so counts and shares are approximate.", "A shell's centre is the mean energy of the middle 80% of its filled states, over all its element's atoms, and its marks are the means around their 10% and 90% points. Its count includes its share of the bonds, so a formally empty shell has one too.", "Energies are from the valence-band top, and states are counted down to −12 eV, or −17 for Pu 6d and Br 4p. A shell may have gaps between its marks, so its centre is a mean and needn't be a level. Weight in a distant band can pull a mark far out, and the centre too.", "The U lowers the filled states of the shell that it acts on and raises the empty ones, so these figures depend on its size.", "In reality the 5f states of Pu are much changed by spin–orbit coupling and by correlation, which are left out, so their figures are only a rough guide.", "The shares of the highest filled and the lowest empty state are means over any states that are degenerate with them. Those within 0.3 eV can differ, since a flatter band nearby can outweigh that state.", "The rest of the states lies in shells that aren't named, such as most elements' outer s, or in no orbital, as between the atoms. Most metals' empty p shells aren't projected on, so their neighbours' counts and shares take in part of that weight.", "The d shell of Pu is wide enough to take in part of the neighbours' states, so its weight in the filled states can be too high.", "These states are calculated without spin–orbit coupling, which would split Br 4p.", "The remaining notes are on the crystal's structure and ground state.", "Nearly all the compounds of Fr from which the hull is built are copies of like elements' compounds, so a missing competing phase is likelier than usual.", "With spin–orbit coupling a gap in r²SCAN+U is usually too narrow, so it needn't be nearer the real one than the gap without.", "r²SCAN+U can choose the wrong magnetic order, or give one to a crystal that really has none."], "caution": "The crystal's structure or ground state is in some doubt; see the notes after the results.", "values": {"filled_shells": {"Pu 6d": {"electrons_per_atom": 2.0, "centre_eV": null, "lower_mark_eV": null, "upper_mark_eV": -1.9}, "Pu 5f": {"electrons_per_atom": 5.3, "centre_eV": -0.55, "lower_mark_eV": -1.9, "upper_mark_eV": 0.0}, "Br 4p": {"electrons_per_atom": 5.5, "centre_eV": -1.93, "lower_mark_eV": -3.0, "upper_mark_eV": -1.1}}, "shares_within_0.3_eV_of_the_valence_band_top_percent": {"Pu 5f": 87, "Br 4p": 12, "the rest": 1}, "shares_within_0.3_eV_of_the_conduction_band_bottom_percent": {"Pu 5f": 92, "Br 4p": 6, "the rest": 2}, "shares_of_the_highest_filled_state_percent": {"Pu 5f": 100}, "shares_of_the_lowest_empty_state_percent": {"Pu 5f": 94, "Br 4p": 4, "the rest": 2}, "other_spins_edge_below_the_valence_band_top_eV": 0.89, "other_spins_edge_above_the_conduction_band_bottom_eV": 1.72, "top_and_bottom_have_opposite_spins": false}, "structure": {"cell": {"a": 11.281}, "sites": [["Fr", "8c", 0.25, 0.25, 0.25], ["Li", "4a", 0, 0, 0], ["Pu", "4b", 0.5, 0.5, 0.5], ["Br", "24e", 0.2455, 0, 0]], "relaxed_in": "r²SCAN+U (U = 1 eV on Pu)", "starting_structure": "a guess, made by putting other elements into another crystal's structure, with its cell estimated from like compounds, by learned potentials and a fit to DFT's volumes"}, "ground_state": {"method": "r²SCAN+U", "program": "dft", "energy_above_hull_meV_per_atom": 0, "magnetic_order": "ferromagnetic", "kind_of_order_is_decided_in_this_method": false}, "notes_on_the_results": {"notes": ["Part of Pu 6d lies far down, among the s bands, which pull its lower mark down to −14.2 eV, and can pull its centre too, which comes out at −4.61 eV, so neither is given as a value.", "The remaining notes are on the crystal's structure and ground state.", "The ground state's moments on plutonium are the spins alone, without the orbital moments that spin–orbit coupling brings. The real moments on plutonium, and their order, may be quite different, or they may vanish.", "The magnetic order is undecided, since the lowest states are too close to rank with confidence. The spins lie 8.0 Å or more apart and hardly couple, so they would be paramagnetic at all but the lowest temperatures.", "An order of the f orbitals shifts atoms by up to 0.02 Å, which is averaged out in the structure that is given.", "The electrons with a U may settle in several states, and this is the lowest that a search found in this cell."]}, "run_times": {"this_property": ["r²SCAN+U single point with density of states (10 atoms, 5×5×5 k-mesh, 10×10×10 k-mesh for the density of states, spin-polarised): 64 s on 16 vCPUs (Intel Xeon)."]}}